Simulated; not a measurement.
{"formula": "Ge3TeSe2", "space_group": "Cmc2_1", "property": "orbital make-up of the electronic states", "method": {"name": "r²SCAN+rVV10, with Löwdin's projections of the states", "program": "our DFT code", "known_error": "In our tests on 61 crystals, our DFT code and VASP agreed within 0.05 eV on a centre and 1 point on a share nine times in ten, but another choice of orbitals often changes a share by 10 to 60% of itself, and typically moves a centre by 0.1 eV, or by 0.3 for an early metal's d and 0.7 for a metal's p."}, "notes": ["Our DFT code projects the states on free atoms' orbitals, made orthogonal by Löwdin's method, and our own script averages over energy, so counts and shares are approximate.", "A shell's centre is the mean energy of the middle 80% of its filled states, over all its element's atoms, and its marks are the means around their 10% and 90% points. Its count includes its share of the bonds, so a formally empty shell has one too.", "Energies are from the valence-band top, and states are counted down to −17 eV. A shell may have gaps between its marks, so its centre is a mean and needn't be a level. Weight in a distant band can pull a mark far out, and the centre too.", "The shares of the highest filled and the lowest empty state are means over any states that are degenerate with them. Those within 0.3 eV can differ, since a flatter band nearby can outweigh that state.", "The rest of the states lies in shells that aren't named, such as most elements' outer s, or in no orbital, as between the atoms.", "These states are calculated without spin–orbit coupling, which would split Se 4p and Te 5p."], "caution": "The crystal's structure or ground state is in some doubt; see the notes after the results.", "structure": {"cell": {"a": 11.154, "b": 11.047, "c": 5.984}, "sites": [["Ge", "4a", 0, 0.18, 0], ["Ge", "8b", 0.174, 0.3274, 0.4691], ["Te", "4a", 0, 0.1556, 0.5239], ["Se", "8b", 0.1665, 0.3332, 0.0278]], "relaxed_in": "r²SCAN+rVV10", "starting_structure": "a calculated one from the Alexandria database"}, "values": {"filled_shells": {"Ge 4s": {"electrons_per_atom": 1.8, "centre_eV": -7.17, "lower_mark_eV": -11.2, "upper_mark_eV": -1.4}, "Ge 4p": {"electrons_per_atom": 2.1, "centre_eV": null, "lower_mark_eV": null, "upper_mark_eV": -1.2}, "Te 5s": {"electrons_per_atom": 1.8, "centre_eV": -11.23, "lower_mark_eV": -12.1, "upper_mark_eV": -6.4}, "Te 5p": {"electrons_per_atom": 4.1, "centre_eV": -2.84, "lower_mark_eV": -6.8, "upper_mark_eV": -0.8}, "Se 4p": {"electrons_per_atom": 4.3, "centre_eV": -3.37, "lower_mark_eV": -7.3, "upper_mark_eV": -1.2}}, "shares_within_0.3_eV_of_the_valence_band_top_percent": {"Se 4p": 43, "Te 5p": 26, "Ge 4s": 17, "Ge 4p": 11, "Te 5s": 1, "the rest": 2}, "shares_within_0.3_eV_of_the_conduction_band_bottom_percent": {"Ge 4p": 71, "Te 5p": 10, "Se 4p": 8, "Ge 4s": 4, "the rest": 7}, "shares_of_the_highest_filled_state_percent": {"Se 4p": 46, "Te 5p": 27, "Ge 4s": 17, "Ge 4p": 8, "the rest": 1}, "shares_of_the_lowest_empty_state_percent": {"Ge 4p": 75, "Te 5p": 9, "Se 4p": 6, "Ge 4s": 4, "the rest": 7}}, "ground_state": {"method": "r²SCAN+rVV10", "program": "our DFT code", "energy_above_hull_meV_per_atom": 149, "magnetic_order": "none"}, "notes_on_the_results": {"notes": ["Part of Ge 4p lies far down, among the s bands, which pull its lower mark down to −11.2 eV, and can pull its centre too, which comes out at −3.68 eV, so neither is given as a value.", "The remaining notes are on the crystal's structure and ground state.", "Another structure of this formula, one from OQMD in space group P3m1, lies 94 meV per atom below the crystal.", "In r²SCAN+rVV10, a gap as narrow as this crystal's is often half the real one, or less."]}, "run_times": {"this_property": ["Our DFT code, r²SCAN+rVV10 single point with density of states (12 atoms, 80 k-points, 490-point k-mesh for the density of states): 56 s on 16 vCPUs (AMD EPYC)."]}}